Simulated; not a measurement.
{"formula": "Nb2Ga3Ge", "space_group": "C2/m", "property": "optical response and colour of a metal", "method": {"name": "r²SCAN", "program": "dft", "known_error": "In our tests on 21 metals, its reflectance near 633 nm missed the measured one by 4 percentage points in the median, but by 19 to 28 in copper, TiN and AuAl₂, and in an earlier test by 38 in VN."}, "notes": ["The spectrum is that of independent particles, without local fields or spin–orbit coupling. The free electrons' damping isn't calculated, but taken as 0.1 eV. The transitions between bands are smeared by 0.1 eV, and their lifetimes, which would smooth peaks and dips, are left out.", "A reflectance is a flat surface's at normal incidence, and the colour is that of its mirror reflection in daylight. They and ε are means over polarisations. The film is free-standing and has that mean ε, and the sunlight is AM1.5G. The sphere is far smaller than the wavelength, and a value for a range is a mean over photon energy.", "The lowest plasmon is taken as the first energy at which ε₁ rises through zero with an ε₂ under 2, or under 5 if that zero is sharp. The strongest peak of energy loss can lie far higher. Over 8 eV ε₁ often grazes zero, so the plasmon can be many eV wide, and another zero could have counted. Its energy hasn't been tested against measurement."], "values": {"unscreened_plasma_energy_of_free_electrons_eV": 3.12, "least_unscreened_plasma_energy_over_polarisations_eV": 2.12, "polarisation_of_plasmon_and_onset": "in the direction in which the crystal conducts best", "lowest_plasmon_eV": 17.71, "interband_onset_eV": null, "reflectance_percent": {"450 nm": 55, "550 nm": 53, "633 nm": 53, "650 nm": 54}, "permittivity_at_633_nm": {"ε1": 6.9, "ε2": 25}, "interband_ε2": {"0.5 eV": 45, "0.75 eV": 42, "1 eV": 44, "1.25 eV": 35, "1.5 eV": 30, "2 eV": 25, "3 eV": 21, "5 eV": 12}, "colour_CIELAB": {"L*": 78, "a*": 0, "b*": -1, "C*": 1}, "sunlight_absorbed_by_an_opaque_piece_percent": 43, "daylight_through_a_10_nm_film_percent": 18, "width_of_hyperbolic_range_eV": 0.0, "absorption_of_a_small_sphere_in_water_um2_per_um3": {"400 to 700 nm": 10, "700 to 1350 nm": 4.1}, "mean_interband_ε2_from_800_to_2500_nm": 39}, "structure": {"cell": {"a": 11.99, "b": 3.651, "c": 9.564, "beta": 102.59}, "sites": [["Nb", "4i", 0.0339, 0, 0.3486], ["Nb", "4i", 0.265, 0, 0.6339], ["Ga", "4i", 0.1605, 0, 0.8751], ["Ga", "4i", 0.1799, 0, 0.1466], ["Ga", "4i", 0.484, 0, 0.8679], ["Ge", "4i", 0.3945, 0, 0.4308]], "relaxed_in": "r²SCAN", "starting_structure": "a calculated one from the Alexandria database"}, "ground_state": {"method": "r²SCAN", "program": "dft", "energy_above_hull_meV_per_atom": 90, "magnetic_order": "none"}, "notes_on_the_results": {"notes": ["The free electrons' plasma energy is 3.12 eV (3.7 along b, 3.3 at 46° from a and 2.1 at 33° from c). The plasmon is given for light polarised in the direction in which the crystal conducts best. That polarisation's ε₁ first rises through zero at 0.78 eV, but with an ε₂ of 47 that is too damped to count as a plasmon. The lowest zero that is sharp, or has little loss, is the plasmon at 17.71 eV.", "For light polarised in the direction in which the crystal conducts best, the ε₂ of the transitions between bands is already over 1 at 0.3 eV, the lowest energy that is looked at, so no onset is given. A clear window, in which it stays under 1 just above the plasmon, is looked for only where the plasmon lies under 5 eV.", "At 633 nm, depending on the polarisation, the reflectance runs from 48 to 56%, a contrast of 8 points.", "The absorption of a small sphere of it in water has no strong, clear peak between 0.5 and 5 eV, but rises to 41 μm² per μm³ by 5 eV. The sphere's plasmon needs ε₁ near −3.5 and a small ε₂.", "From 3.27 eV to 3.97 eV, ε₁ is negative for one polarisation and positive for another, and that is the widest of several such stretches. But to count as hyperbolic it has to be larger in size than ε₂ in both, and no such range is 0.05 eV wide. Within that stretch it comes nearest at 3.45 eV, where ε is −1.7 + 21i nearly perpendicular to the bc plane and 1.8 + 21i at 5° from c."]}, "run_times": {"this_property": ["r²SCAN single point with independent-particle optics (12 atoms, 400 k-points, 162 bands, k·p interpolation between the k-points): 82 s on 16 vCPUs (Intel Xeon)."]}}